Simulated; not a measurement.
{"film": "amorphous In–Zn oxide (In:Zn = 2:1)", "defect": "an added water molecule", "series": "Water molecules in amorphous In–Zn oxide (In:Zn = 2:1), from site to site", "method": "Plane-wave PAW DFT in our DFT code, at the one k-point (¼, ¼, ¼) and at the film's own fixed lattice. r²SCAN found the structures, with the middle of a smooth cutoff at 330 eV in the searches and then at 540 eV. HSE06, DD-PBE0 and HISS are single points at those structures, at 510 eV. DD-PBE0 has 1/ε∞ = 0.246 of exact exchange, by the film's calculated ε∞, and HISS is a double range-separated hybrid. An even number of electrons was relaxed without spin, and then tested for a lower magnetic state in r²SCAN, but not in the hybrids. \"HSE06, relaxed\" is no single point, but has each structure converged again in HSE06. At each charge DFT relaxed starting structures about the site. Where a first round of those gave a form of the wanted sort, with an even number of electrons, a learned potential proposed more. The lowest form of that sort was taken, which needn't be the lowest in the cell. Where hops were searched, it then settled, step by step, into any lower minimum that it reaches with its charge kept, either over less than 0.2 eV or, if that minimum is no hop away, by a way no higher than its lowest hop. The film wasn't annealed about it. Only the neutral molecule was searched, whole or split into two hydroxyls. For those, each H in turn was also tried on every O within 6 Å of the chosen one, so they needn't be neighbours. The first starts lay within about 3.5 Å of the chosen O, and were followed wherever they relaxed to. No dispersion correction was added, which would lower a molecule's energy in the film. Its turning and rattling are treated as harmonic vibrations, which is crude in a wide void. A formation energy counts from the free molecule at rest. The edges are from a 2×2×2 mesh through Γ. Electrons that spread over more than a quarter of the atoms are the band's, and give no value. Atoms' charges and spins, lengths and harmonic wavenumbers are r²SCAN's, the last with all but the defect's own atoms held. A free energy adds the ideal gases, those atoms' modes and an O₂'s spin states, less the chosen O's three modes for each O of the film that those atoms include or replace, and no other change in the film's vibrations or edges. To see whether the glass itself had relaxed, each of r²SCAN's forms was undone and relaxed, which can miss a gain. A form one hop away wasn't, and may include one. It's the end of a hop that was recorded, and others may end lower. In, Ga and Zn count as bonded to O, F or N within 2.65, 2.35 and 2.5 Å, and to Cl within 0.35 more. Two anions are bonded within 2.1 Å, or 2.3 with Cl. A metal's count of O leaves out an added O₂. Its bond to O is broken or made if it passes that length by 0.15 Å on both sides. Coordinates are in Å from the middle of the defect's anions, or from the O that has most of a lone hole, as are a form's distances to the chosen site and to other forms. The film's change leaves out any atom that is added or taken out, with its bonds.", "film's_making": "The film is modelled by 8 cubic, periodic and stoichiometric cells of 168 atoms, with no surface and no hydrogen of their own. A learned potential cooled each from a melt, at 30 K/ps from 1,900 to 700 K, at no pressure. Most compositions were cooled more slowly, but those like this one then tend to crystallise. r²SCAN relaxed the cells to zero pressure, though a cube keeps a shear stress of about 1 GPa, and aged them: it put a vacancy (neutral, and +2) or a proton at each O, or a hydride beside each metal atom, relaxed, undid that and relaxed again, and kept any form that was over 0.04 eV lower with no O–O or metal–metal bond. A wider search can still find lower ones. A sputtered or ALD film isn't made so, and its structure may differ.", "known_errors": "At 30 sites of ten such defects in three compositions, r²SCAN's search was repeated with up to twice the starts and other random shakes. Of their 55 forms, 51 kept their energy within 0.05 eV. The other four differed by 0.3 to 0.5 eV (20 to 35% of r²SCAN's mean gap), two each way, so a search can miss a lower form. In cells four times as large, relaxed again in r²SCAN at the lower cutoff and with no new search, 55 formation energies moved by 0.13 eV, and 39 levels by 0.12 (root mean squares; both about 9% of that gap). Those of charged added O, of two holes and of two trapped electrons moved by up to 0.5. At the same structures, 16 r²SCAN levels differed in VASP by 0.04 eV, and 47 formation energies by 0.08 (root mean squares; 3 and 6% of that gap).", "lab_check": "No energy or level of this defect in an amorphous film was compared with a measurement, so those and their trends with composition are unchecked. In crystals, the enthalpies of making Zn(OH)₂, GaOOH and In(OH)₃ from their metals' oxides and water vapour were compared with measured ones, at 298 K and with r²SCAN's harmonic modes. HSE06's were 20% off (0.14 eV for each H₂O; a root mean square), within our bar of 0.2 eV, DD-PBE0's 19%, HISS's 18% and r²SCAN's 6%. HSE06's changes between metals were off by 97% of the measured changes (0.2 eV), which misses our bar of 50%, mostly as it binds GaOOH's water too weakly. The other hybrids' were about as far off, and r²SCAN's by 25%.", "cell": {"atoms": "In48 Zn24 O96", "side_Å": 13.0, "film's_density_g/cm³": 6.48}, "site": "cell 2, site 106, an O that was chosen beside its cell's widest void", "cell's_gap_eV": {"r²SCAN": 0.71, "HSE06": 1.81, "DD-PBE0": 2.46, "HISS": 2.69, "HSE06, relaxed": 1.94}, "charges": [{"charge": "0", "starting_structures": "182", "it_is": "two hydroxyls", "its_anions": [{"atom": "O", "its_metals_(and_how_many_O_each_has)": "Zn at 2.05 Å (5 O), In at 2.16 Å (6 O), In at 2.22 Å (6 O)", "Bader_charge_e": -1.27}, {"atom": "O", "its_metals_(and_how_many_O_each_has)": "Zn at 1.93 Å (5 O), In at 2.12 Å (6 O)", "Bader_charge_e": -1.29}], "hydrogen": [{"nearest_O_Å": 0.983, "next_O_Å": 1.74, "between_those_O_Å": 2.72, "nearest_O's_metals": "Zn at 1.93 Å (5 O), In at 2.12 Å (6 O)", "other_H_Å": 4.734, "Bader_charge_e": 0.61}, {"nearest_O_Å": 0.992, "next_O_Å": 1.86, "between_those_O_Å": 2.84, "nearest_O's_metals": "Zn at 2.05 Å (5 O), In at 2.16 Å (6 O), In at 2.22 Å (6 O)", "other_H_Å": 4.734, "Bader_charge_e": 0.61}], "from_the_chosen_site_Å": 3.82, "film's_change": {"furthest_move": "O by 1.07 Å", "move_over_0.5_Å": "3 O and 1 In", "bonds_broken": "2 In–O and 1 Zn–O", "bonds_made": "3 In–O and 2 Zn–O"}, "its_own_atoms'_wavenumbers_cm⁻¹": [3305, 3216, 1123, 1098, 923, 788, 509, 493, 378, 370, 288, 168], "formation_energy_eV": {"r²SCAN": -1.18, "HSE06": -0.96, "DD-PBE0": -0.98, "HISS": -1.25, "HSE06, relaxed": -0.88}, "to_add_for_a_free_energy_eV": {"against": "0.01 bar of H₂O", "100 °C": 0.86}, "lowest_form_of_the_other_sort": {"it_is": "a whole molecule", "its_anions": [{"atom": "O", "its_metals_(and_how_many_O_each_has)": "Zn at 2.08 Å (5 O), In at 2.33 Å (6 O)", "Bader_charge_e": -1.31}], "hydrogen": [{"nearest_O_Å": 1.007, "next_O_Å": 1.69, "between_those_O_Å": 2.67, "nearest_O's_metals": "Zn at 2.08 Å (5 O), In at 2.33 Å (6 O)", "other_H_Å": 1.655, "Bader_charge_e": 0.64}, {"nearest_O_Å": 1.084, "next_O_Å": 1.29, "between_those_O_Å": 2.38, "nearest_O's_metals": "Zn at 2.08 Å (5 O), In at 2.33 Å (6 O)", "other_H_Å": 1.655, "Bader_charge_e": 0.63}], "from_the_chosen_site_Å": 1.8, "film's_change": {"furthest_move": "O by 0.84 Å", "move_over_0.5_Å": "2 O", "bonds_made": "1 In–O"}, "atoms_within_3.5_Å_xyz": "O 0.00 0.00 0.00; H -0.33 -0.83 0.46; H -0.30 -0.13 -1.03; Zn 2.07 0.11 0.01; In -0.11 2.31 0.28; O -0.64 -0.26 -2.27; O 0.66 1.32 2.16; O -0.85 -2.38 0.88; O 1.93 2.13 -0.31; O 2.45 -1.58 0.97; O 2.35 -0.01 -2.11; O -3.21 -0.51 0.24; O -1.90 2.37 1.40; In 1.00 -1.55 -2.81; In -2.67 -0.73 -1.96; O -1.08 2.84 -1.60", "its_own_atoms'_wavenumbers_cm⁻¹": [2910, 1728, 1606, 1302, 1030, 875, 476, 284, 238], "formation_energy_eV": {"r²SCAN": -0.93, "HISS": -0.99, "HSE06, relaxed": -0.67}, "to_add_for_a_free_energy_eV": {"against": "0.01 bar of H₂O", "100 °C": 0.81}}}], "two_hydroxyls_over_the_whole_molecule_eV": {"r²SCAN": -0.24, "HSE06": -0.22, "DD-PBE0": -0.22, "HISS": -0.26, "HSE06, relaxed": -0.21}, "notes": ["HSE06's relaxation of the perfect film moved an atom by 0.8 Å, so its formation energies may include a change of the film's own."], "note_on_the_runs": "A run of rough relaxations has up to four, with the time of all and the steps of the longest.", "run_times": ["rough r²SCAN relaxations of a search, in our DFT code, 51 runs (168 to 171 atoms): 47 to 2,153 s each on 4 vCPUs (AMD EPYC, Intel Xeon).", "relaxations with a learned potential, and not DFT (171 atoms): 6 s on one shared H100.", "r²SCAN relaxation and single point, in our DFT code, 5 runs (168 to 171 atoms): 164 to 423 s each on 8 vCPUs (AMD EPYC).", "single points in HSE06, DD-PBE0, HISS, with the search for lower states, in our DFT code, 2 runs (171 atoms): 46 to 90 s each on one H100.", "HSE06 relaxation and single point, in our DFT code, 2 runs (171 atoms): 23 to 26 s each on one H100.", "r²SCAN force constants by finite differences, in our DFT code, 3 runs (168 to 171 atoms): 218 to 1,684 s each on 8 vCPUs (AMD EPYC, Intel Xeon).", "the molecule H₂O in each method, with its modes, in our DFT code (3 atoms): 147 s on 8 vCPUs (AMD EPYC).", "single points in HSE06, DD-PBE0, HISS, with the search for lower states, in our DFT code (168 atoms): 50 s on one H200.", "HSE06 relaxation and single point, in our DFT code (168 atoms): 26 s on one H200.", "single points in r²SCAN, HSE06, DD-PBE0, HISS, with the search for lower states, in our DFT code (168 atoms): 145 s on one H200.", "single points in HSE06, with the search for lower states, in our DFT code (168 atoms): 40 s on one H200."]}